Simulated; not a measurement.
{"formula": "Ca2PbCuF8", "space_group": "P-1", "property": "Bader charges", "method": {"name": "r²SCAN+U (U = 3 eV on Cu), with Bader's analysis of the density", "program": "our DFT code", "known_error": "In our tests on over 100 crystals, our DFT code's and VASP's mean charges of an element differed by 0.01 e in the median, and by about 0.3 e at most, in perchlorates, where our DFT code's match a calculation with all the electrons."}, "notes": ["A Bader charge is not an oxidation state: in a salt it's usually smaller, and in an alloy it also counts how the atoms share the space.", "Our own script averages the atoms' charges, and gives any maximum of the density on a bond between two like atoms of a non-metal or metalloid to those atoms.", "The values leave out spin–orbit coupling.", "The remaining notes are on the crystal's structure and ground state.", "In our tests on five chlorides and bromides, the gap in r²SCAN with a U was up to 1.5 eV too narrow. We have tested no fluoride, whose gap may be several eV too narrow.", "r²SCAN+U can choose the wrong magnetic order, or give one to a crystal that really has none.", "Where Cu is beyond divalent, the gap and the moments can be false: r²SCAN with a U gave both to LaCuO₃, whose films are paramagnetic metals (Wang et al., arXiv:2504.07369, 2025)."], "caution": "The crystal's structure or ground state is in some doubt; see the notes after the results.", "structure": {"cell": {"a": 3.975, "b": 5.529, "c": 7.777, "alpha": 84.73, "beta": 88.83, "gamma": 84.53}, "sites": [["Ca", "2i", 0.4904, 0.4807, 0.2613], ["Pb", "1a", 0, 0, 0], ["Cu", "1b", 0, 0, 0.5], ["F", "2i", 0.0356, 0.3233, 0.7557], ["F", "2i", 0.0609, 0.1867, 0.288], ["F", "2i", 0.3987, 0.7653, 0.4799], ["F", "2i", 0.5113, 0.7299, 0.9834]], "relaxed_in": "r²SCAN+U (U = 3 eV on Cu)", "starting_structure": "a calculated one from the Alexandria database"}, "values": {"mean_charges_e": {"Ca": 1.7, "Pb": 1.62, "Cu": 1.42, "F": -0.8}, "mean_basin_volumes_Å3": {"Ca": 11.8, "Pb": 19.9, "Cu": 10.6, "F": 14.4}}, "ground_state": {"method": "r²SCAN+U", "program": "our DFT code", "energy_above_hull_meV_per_atom": 64, "magnetic_order": "ferromagnetic", "kind_of_order_is_decided_in_this_method": false}, "notes_on_the_results": {"notes": ["The remaining notes are on the crystal's structure and ground state.", "The magnetic order is undecided, since the lowest states are too close to rank with confidence."]}, "run_times": {"this_property": ["Our DFT code, r²SCAN+U single point with Bader charges (12 atoms, 240 k-points, spin-polarised): 50 s on 16 vCPUs (Intel Xeon)."]}}